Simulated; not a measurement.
{"capacitor": "A film of wurtzite Ga₀.₆₇Sc₀.₃₃N (0001), 8 cation planes thick, at the polar bulk's lattice, between Al-ended IrAl(001) electrodes", "model": "It's a periodic stack at 0 K, which starts as one domain with abrupt, coherent interfaces, though the search may move their outermost anions. One slab of the electrode joins the film's top to the next image's bottom, which shorts the capacitor. The cell's area is 85.2 Å², each plane has 9 of the film's cations, and the electrodes are strained onto it. The alloy is one ordered arrangement, with the same composition in every layer, and its rarer cations in zigzag chains of neighbours across the film, so its gap can differ from a random alloy's. Unless a change is named, the film starts stoichiometric, in whole bilayers. Polarisation is counted from the flat, layered form's, so it points to the metal-polar face.", "method": "Plane-wave PAW DFT in VASP 6.6.1 at 520 eV, with 2 irreducible k-points, Gaussian smearing of 0.15 eV and no spin. For each face the learned potential PET-MAD proposed structures, from a basin-hopping search of the registry and the outermost atoms' places, at one orientation of the electrode. Where it found several low ones, they were ranked by three DFT steps each, in a film of 6 cation planes whose middle was held as in the bulk. The whole stack's atoms and its third cell vector were then relaxed in r²SCAN+rVV10, with PET-MAD proposing the steps. Every other method is a single point on that structure. A barrier is the distance from the Fermi level to the film's band edge, extrapolated to its outermost cations along the straight line of the electrostatic potential at its middle's atoms, whose slope is the field. In a polar (001) fluorite that line is fitted with a tail from each face, which falls to 31% a plane, so its field is the one that the middle would have without the faces' distortions. r²SCAN+rVV10's edges are those of a crystal that repeats the film's middle, on a Γ-centred mesh and without spin–orbit coupling. Each other method's edges are those, moved by its difference from r²SCAN+rVV10 in the bulk. r²SCAN+rVV10, PBEsol, LDA and RPBE, whose gaps are too small, are each self-consistent in the whole stack. The values with HSE06's edges keep r²SCAN+rVV10's potential and Fermi level in the stack. The polarisation is the Berry phase of the crystal that repeats the middle, and the displacement field adds the electrons' response to the film's field, by PBEsol's optical permittivity. A layer's offset is null where it lacks a fifth or more of the bulk's anions. A contact is a pair within 1.2 times the sum of its covalent radii, and isn't a bond where anions lie between two metals.", "known_errors": "These ideal interfaces miss our marks against measured ones, which are rough, oxidised and full of defects. Our 52 barriers with HSE06's edges are a mean of 0.6 eV (28%) off, counting three that we couldn't calculate as wholly wrong, and their changes between electrodes 0.47 eV (94%), with 71% of signs right. In GaN the Fermi level always came out too near the valence band, by up to 1.2 eV. In our own tests, HSE06 in the whole stack differed from its edges alone by a mean of 0.15 eV, and by up to 0.7 (25%). An electrode twice as thick moved two stacks' barriers by up to 0.07 eV (3%), and Quantum ESPRESSO matched VASP's PBEsol barriers to a mean of 0.01 eV (under 1%). The barriers' changes on switching also miss our mark. Eight are a mean of 0.7 eV (130%) from measured ones, which is worse than guessing no change. SrRuO₃'s screening length on BaTiO₃ is 2.1 and 3.4 times two measured ones. An electrode twice as thick moved two stacks' changes by 0.05 eV (14 and 10%). Faces of nearly the same energy can have very different barriers, and the search can miss a lower one. Between HfO₂, Hf₀.₅Zr₀.₅O₂ and ZrO₂ on one electrode, beyond the usual shift between those films, 30% of the barriers differed by over 0.25 eV (14% of their mean), and the worst by 2.5 eV, which can reverse the change on switching. So such a difference may come from the face that was found, and not from the film or electrode.", "numerical_checks": "The relaxation took 6 DFT points, and left a largest force of 0.026 eV/Å. A single point with spin ended with moments of up to 0.11 µB, on Sc, and an energy 0.147 eV a cell lower. A finer k-mesh moves PBEsol's barriers by up to 0.040 eV (1.3% of its gap), and the voltage across the film from 1.134 to 1.180 V (by 4%). Spin moves r²SCAN+rVV10's barriers by up to 0.069 eV (2.0% of its gap), and the voltage across the film from 1.286 to 1.225 V (by 5%).", "the_film's_bulk": {"lattice": "stress-free", "atoms_in_its_cell": 12, "that_cell's_r²SCAN+rVV10_edges_A": [5.725, 5.725, 5.174], "angles_deg": [90.0, 90.0, 120.0], "gaps_eV": {"r²SCAN+rVV10": 3.49, "PBEsol": 3.05, "LDA": 3.09, "RPBE": 3.19, "HSE06": 4.32}, "the_polar_phase's_r²SCAN+rVV10_polarisation_across_the_film_uC_per_cm2": 114.9, "its_PBEsol_optical_permittivity": 6.32}, "the_electrodes": {"crystal": "CsCl-type IrAl", "face": "Al-ended IrAl(001)", "r²SCAN+rVV10_bulk_a_b_c_A": [2.99, 2.99, 2.99], "principal_strains_to_fit_the_film_percent": [-0.5, -4.3], "atomic_planes": 7, "atoms_in_its_first_plane": {"Al": 10}}, "on_switching": {"about": "The downward state is the upward one inverted. Each polarity has its own lowest interfaces, so these include any change in their bonding or registry, which a real electrode may not follow. The effective screening length is ε₀ times the barrier's change over the displacement field's, and is negative where that bonding outweighs the imperfect screening.", "either_electrode": {"electron_barrier_with_the_polarisation_pointing_away_less_towards_it_eV": {"r²SCAN+rVV10": -1.29, "PBEsol": -1.13, "LDA": -1.14, "RPBE": -1.16, "the_methods_agree_in_sign": "yes", "PBEsol_on_a_finer_k-mesh": -1.18, "r²SCAN+rVV10_with_spin": -1.22}, "r²SCAN+rVV10_effective_screening_length_A": -0.046}}, "polarised_upwards": {"outcome": "It stays polar, with 105% of the bulk's polarisation across its middle.", "between_the_outermost_cation_planes_A": 18.23, "barriers_at_the_bottom_and_top_eV": {"HSE06's edges on r²SCAN+rVV10's line-up": {"for_electrons": [0.97, 2.26], "for_holes": [3.36, 2.07]}, "r²SCAN+rVV10": {"for_electrons": [0.64, 1.93], "for_holes": [2.85, 1.57]}, "PBEsol": {"for_electrons": [0.45, 1.59], "for_holes": [2.6, 1.47]}, "LDA": {"for_electrons": [0.48, 1.62], "for_holes": [2.62, 1.48]}, "RPBE": {"for_electrons": [0.56, 1.72], "for_holes": [2.64, 1.48]}, "PBEsol_on_a_finer_k-mesh": {"for_electrons": [0.45, 1.63], "for_holes": [2.61, 1.43]}, "r²SCAN+rVV10_with_spin": {"for_electrons": [0.71, 1.93], "for_holes": [2.78, 1.56]}}, "upward_field_in_the_film_MV_per_cm": {"r²SCAN+rVV10": 7.1, "PBEsol": 6.2, "LDA": 6.2, "RPBE": 6.4}, "r²SCAN+rVV10_in_the_middle": {"upward_polarisation_of_its_structure_at_no_field_uC_per_cm2": 120.3, "upward_displacement_field_uC_per_cm2": 124.2, "strain_across_the_film_percent": 0.4}, "r²SCAN+rVV10_cation_planes_from_the_bottom": {"height_A": [0.0, 2.61, 5.21, 7.8, 10.4, 13.01, 15.6, 18.23], "cations'_offset_above_their_layer's_anions_A": [0.65, 0.62, 0.61, 0.61, 0.61, 0.62, 0.61, 0.65], "that_offset_in_the_bulk_A": [0.58, 0.58, 0.58, 0.58, 0.58, 0.58, 0.58, 0.58], "states_at_the_Fermi_level_per_eV_and_cation": [0.057, 0.0033, 0.001, 0.0002, 0.00014, 0.0011, 0.0082, 0.067], "cations'_mean_Bader_charge_e": [1.67, 1.69, 1.69, 1.7, 1.7, 1.69, 1.69, 1.15]}, "r²SCAN+rVV10_interfaces": {"bottom": {"outermost_cations_to_the_electrode's_first_plane_A": 2.53, "that_plane's_buckling_A": 0.38, "outermost_non-metals'_heights_beyond_those_cations_A": {"N": [0.56, 0.57, 0.61, 0.62, 0.62, 0.67, 0.68, 0.74, 0.75]}, "contacts_from_the_film_to_the_electrode": [{"pair": "N–Al", "per_nm2": 10.6, "shortest_and_mean_A": [1.87, 1.92]}, {"pair": "Sc–Al", "per_nm2": 9.4, "shortest_and_mean_A": [2.82, 3.12]}, {"pair": "Ga–Al", "per_nm2": 4.7, "shortest_and_mean_A": [2.86, 2.89]}], "Bader_charge_of_the_electrode's_nearer_half_e_per_nm2": 6.99, "outermost_non-metals'_mean_Bader_charges_e": {"N": -1.88}, "search": "PET-MAD relaxed 192 structures, and DFT tried 2. In J/m² over the chosen one they had 0.00, 0.11 in r²SCAN+rVV10, roughly, and 0.00, 0.26 on PET-MAD."}, "top": {"outermost_cations_to_the_electrode's_first_plane_A": 2.68, "that_plane's_buckling_A": 0.15, "outermost_non-metals'_heights_beyond_those_cations_A": {"N": [-0.71, -0.71, -0.68, -0.67, -0.65, -0.63, -0.63, -0.59, -0.54]}, "contacts_from_the_film_to_the_electrode": [{"pair": "Ga–Al", "per_nm2": 7.0, "shortest_and_mean_A": [2.58, 2.66]}, {"pair": "Sc–Al", "per_nm2": 4.7, "shortest_and_mean_A": [2.96, 3.13]}], "Bader_charge_of_the_electrode's_nearer_half_e_per_nm2": 0.78, "outermost_non-metals'_mean_Bader_charges_e": {"N": -1.66}, "search": "PET-MAD relaxed 192 structures, and DFT tried 4. In J/m² over the chosen one they had 0.09, 0.00, 0.17, 0.09 in r²SCAN+rVV10, roughly, and -0.02, 0.00, 0.01, 0.02 on PET-MAD."}}, "r²SCAN+rVV10_structure": {"formula": "Sc24N72Ga48Al40Ir30", "cell_A": [[5.725, 0.0, 0.0], [-2.862, 14.874, 0.0], [-0.029, -0.604, 32.731]], "only_these_atoms_are_printed": "those from 0.7 Å inside the outermost cations' planes to 3.7 Å outside", "atoms_x_y_z_A": "Al -1.06 9.92 -2.81; Al -1.10 12.65 -2.54; Al 1.77 12.93 -2.54; Al 1.82 9.91 -2.54; Al -1.10 7.18 -2.53; Al 1.77 6.90 -2.53; Al 1.83 3.79 -2.49; Al 4.69 1.15 -2.49; Al 1.85 0.77 -2.43; Al 4.72 4.18 -2.43; N -1.08 11.88 -0.75; N -1.09 7.93 -0.74; N 1.78 13.09 -0.68; N 1.78 6.73 -0.67; N 1.92 3.35 -0.62; N 4.78 1.59 -0.62; N 1.97 9.91 -0.61; N 2.00 0.21 -0.57; N -0.86 4.73 -0.56; Sc -0.11 9.90 -0.15; Ga 2.83 11.60 -0.03; Ga 2.83 8.22 -0.02; Sc 2.88 14.76 0.02; Sc 2.88 5.06 0.02; Ga -0.01 13.32 0.02; Ga -0.01 6.49 0.03; Ga 0.10 3.15 0.05; Ga 2.96 1.79 0.05; N 2.95 1.75 17.56; N 2.95 8.13 17.56; N 2.78 4.93 17.59; N 0.08 3.17 17.60; N 0.07 6.72 17.60; N -0.08 9.94 17.64; N 2.78 14.82 17.69; Sc -0.88 14.86 18.04; Sc 1.96 9.89 18.06; Sc -0.93 4.94 18.08; Ga -0.93 11.64 18.30; Ga 1.95 3.27 18.31; Ga 1.94 6.60 18.31; Ga 1.92 13.11 18.31; Ga -0.95 8.27 18.33; Ga 4.76 1.64 18.34; Al 1.78 12.36 20.83; Al -1.08 12.25 20.83; Al 1.81 3.30 20.88; Al 1.80 6.38 20.88; Al -1.11 9.18 20.88; Al 4.59 0.49 20.90; Al 4.60 3.27 20.94; Al -1.12 6.38 20.97; Al 1.81 0.42 20.97; Al 1.79 9.25 20.98"}}, "run_times": ["r²SCAN+rVV10 relaxation of the film's bulk crystal in VASP (12 atoms): 2,626 s on 32 vCPUs (AMD EPYC).", "r²SCAN+rVV10, PBEsol, LDA, RPBE, TASK band edges of the film's bulk crystal in VASP (12 atoms): 239 s on 32 vCPUs (AMD EPYC).", "HSE06 band edges of the film's bulk crystal in VASP (12 atoms): 3,749 s on 32 vCPUs (AMD EPYC).", "r²SCAN+rVV10 Berry phases and PBEsol optical permittivity of the film's bulk crystal in VASP (12 atoms): 886 s on 32 vCPUs (AMD EPYC).", "r²SCAN+rVV10 relaxation of an electrode's bulk crystal in VASP (2 atoms): 121 s on 16 vCPUs (AMD EPYC).", "search for an interface's structure with the learned potential PET-MAD, 2 runs (142 atoms): 611 to 668 s each on 32 vCPUs (AMD EPYC).", "first relaxation of a capacitor with the learned potential PET-MAD, 6 runs (178 to 214 atoms): 20 to 31 s each on 8 vCPUs (AMD EPYC).", "r²SCAN+rVV10 relaxation of a capacitor in VASP, with steps from PET-MAD, 6 runs (178 to 214 atoms): 2,989 to 4,706 s each on 32 vCPUs (AMD EPYC, Intel Xeon).", "r²SCAN+rVV10 single point of a capacitor in VASP, with Bader charges by critic2 (214 atoms): 2,835 s on 32 vCPUs (AMD EPYC).", "PBEsol, LDA, RPBE single points of a capacitor in VASP (214 atoms): 2,774 s on 32 vCPUs (AMD EPYC).", "PBEsol single point of a capacitor in VASP (214 atoms): 3,362 s on 32 vCPUs (AMD EPYC).", "r²SCAN+rVV10 single point of a capacitor with spin in VASP (214 atoms): 3,339 s on 32 vCPUs (AMD EPYC).", "r²SCAN+rVV10 band edges and Berry phase of a crystal that repeats the film's middle in VASP (12 atoms): 108 s on 32 vCPUs (AMD EPYC)."]}